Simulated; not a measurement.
{"property": "formation energy and charge levels of a defect in a 2D semiconductor or insulator", "host": "monolayer WS₂ (2H)", "formula": "WS2", "defect": "the atoms of PH on a site of S", "symbol": "PH_S", "series": ["Groups on a site of S, in monolayer WS₂, with what is put in changing", "Monolayers with PH on the site of an anion, with the host changing"], "method": "Plane-wave PAW DFT in our DFT code, on a free-standing monolayer that repeats only in its plane, with no symmetry and no vibrations. r²SCAN+rVV10 made 78 rough relaxations in a cell of 48 sites at one k-point, from different sites, remade bonds, random moves and net spins, and from the lowest neutral shapes among 120 relaxations in a learned potential. The search had no starts from the learned potential PET-MAD. In 3,051 other cases its starts gave a neutral form over 0.1 eV (4% of a typical gap) below the other first starts' in 1.0%, and such a form of another defect in 2.4%. That test covered only neutral states. r²SCAN+rVV10 relaxed the lowest few at each charge in the main cell of 108 sites at Γ, and HSE06, which has no dispersion here, relaxed the lowest few of those, and each charge's shape at the next. r²SCAN+rVV10 also tried HSE06's lowest. rev-vdW-DF2 relaxed only r²SCAN+rVV10's lowest, or failing that HSE06's. Each of these three functionals has its own lattice, which is held. Forces were brought under 0.025 eV/Å. The charges from −2 to +2 were tried. The screened hybrid is a single point on HSE06's structure. It is r²SCAN with a share of exact exchange that follows the sheet's calculated screening, from 7% at short range to 100% at long range. Spin–orbit coupling is only in the values that name it, which are single points with any moment along the normal. Each listed charge's lowest state in the main cell was tested by our DFT code's search for lower electronic states. A charged cell is corrected to a lone defect by our own form of the dielectric-slab correction (after Komsa and others, Phys. Rev. X 4, 031044), with r²SCAN+rVV10's static polarisabilities and the far atoms' potentials.", "lab_check_and_known_error": "This kind missed its lab check for levels, sites and ionisation energies, and passed it for the type of doping. The levels were measured by tunnelling in Mo and W dichalcogenides on substrates, while these sheets are free, and are themselves uncertain by 0.1 to 0.35 eV. With spin–orbit shifts added, HSE06's one-electron levels missed 21 measured depths by 0.30 eV on average (14% of the gap, against a mark of 10%), mostly by being shallower, and ordered 87% of clearly different pairs rightly. Its charge transition levels missed 12 by 0.29 eV (15%), the screened hybrid's by 0.27 (14%), and both ordered only 55% rightly. HSE06 had the measured type of doping in 24 of 26 cases, and the site, shape or spin in 10 of 14, some of them measured on thicker crystals, and two hosts' ionisation energies missed by 3% on average. Before doubtful measurements were set aside those were 25 of 29, 10 of 15 and, for three hosts, 6%. No formation energy was checked against a measurement. In r²SCAN+rVV10, and mostly in Mo and W dichalcogenides, a cell about twice as large moved formation energies and levels by 0.02 eV on average (under 1% of the mean energy or gap), though a shallow carrier's can move by 0.2. In that functional VASP repeated 49 formation energies to 0.02 eV on average (0.7% of their mean size), and 99 levels to under 0.01 eV (0.3% of the gap). In 59 cases from across this kind, a search with three times the starts found an HSE06 state that was over 0.1 eV lower (4% of a typical gap) at 10 of 195 charges, by up to 0.85 eV, though at none in a Mo or W dichalcogenide.", "definitions": "A defect counts as named while its guests stay near their sites and no other atom leaves its own by most of a bond. Other defects of the same atoms, such as swaps, weren't searched in full. Charge transition levels are thermodynamic, between the lowest shapes and spins found at each charge, and include the weakly screened energy of charging a sheet in vacuum. Of the band gaps, only the screened hybrid's and G₀W₀'s have that energy too, so a level just beyond another method's edge (a negative depth) can be inside a free sheet's gap. The screened hybrid's depths can be a few tenths of an eV too large, as its gap is mostly wider than G₀W₀'s and lacks spin–orbit coupling. A substrate or a dielectric would narrow the gap, and make donors and acceptors shallower. A carrier spreads over the cell if its mean weight on the outer half of the atoms is over 60% of that on all. A charge that is only such a carrier isn't counted, and a method that doesn't hold a charge has no value for its levels. A defect that is positive at mid-gap acts as a donor, and one that is negative as an acceptor, while a neutral one may still be a deep trap. There two charges are given where a level lies within 0.1 eV, and a neutral defect's spread carrier counts as given up. The screening length is 2π times the in-plane polarisability. One-electron levels are Kohn–Sham eigenvalues above that method's valence band, aligned by the far atoms with no charge correction. They're among the ten bands on either side of the last filled one, less those that spread over the cell. Without spin or spin–orbit coupling each holds two electrons. HSE06's solid reservoirs have r²SCAN+rVV10's cells, which are scaled to its own minimum unless they hold layers, chains or molecules. In a limit that is rich in one of the host's elements, the monolayer sets the other's, and no further compound is considered. A method in which the monolayer is unstable against its elements has no such limits. Heights count from the bent sheet, and nearest atoms are in Å from the defect's middle, with z along the normal. Moments are Hirshfeld's. A small v is a vacancy.", "notes": ["At the charge +2, r²SCAN+rVV10 didn't hold a further hole at the defect.", "At the charge +1, r²SCAN+rVV10 didn't hold a further hole at the defect.", "At the charge -1, r²SCAN+rVV10 didn't hold a further electron at the defect.", "At the charge -2, r²SCAN+rVV10 didn't hold a further electron at the defect."], "host_values": {"lattice_constants_Å": {"HSE06": [3.159], "r²SCAN+rVV10": [3.17], "rev-vdW-DF2": [3.173]}, "bonds_in_HSE06_Å": {"W–S": [2.4]}, "band_gap_eV": {"HSE06": 2.36, "screened hybrid": 2.93, "r²SCAN+rVV10": 1.97, "rev-vdW-DF2": 1.86, "r²SCAN+rVV10 with spin–orbit coupling": 1.71, "G₀W₀ from r²SCAN, on HSE06's structure": 2.7}, "valence_band_from_the_vacuum_eV": {"HSE06": -6.11, "screened hybrid": -6.43, "r²SCAN+rVV10": -5.95, "rev-vdW-DF2": -5.93, "r²SCAN+rVV10 with spin–orbit coupling": -5.72}, "static_screening_length_in_r²SCAN+rVV10_Å": 37.7, "formation_energy_eV_per_formula_unit": {"HSE06": -2.74, "r²SCAN+rVV10": -2.55, "rev-vdW-DF2": -2.49}}, "formation_energy_when_neutral_eV": {"from black P, H₂ gas and α-S": {"HSE06": 0.89, "r²SCAN+rVV10": 0.96, "rev-vdW-DF2": 1.0}, "on the two limits": "They are lower bounds, since a guest's own compounds with the host's elements may form first, which can raise them by several eV.", "W-rich, with P from black P and H from H₂ gas": {"HSE06": -0.48, "r²SCAN+rVV10": -0.31, "rev-vdW-DF2": -0.25}, "S-rich, with P from black P and H from H₂ gas": {"HSE06": 0.89, "r²SCAN+rVV10": 0.96, "rev-vdW-DF2": 1.0}}, "charge_with_the_Fermi_level_at_mid_gap": {"HSE06": "0", "screened hybrid": "0", "r²SCAN+rVV10": "0", "rev-vdW-DF2": "0"}, "charges_stable_within_the_gap": {"HSE06": [0], "screened hybrid": [0]}, "charge_transition_levels": [], "agreement_of_the_methods": "HSE06, r²SCAN+rVV10 and rev-vdW-DF2 agree on the sign of the formation energy from the elements, and span 0.11 eV, or 11% of the largest. HSE06, screened hybrid, r²SCAN+rVV10 and rev-vdW-DF2 agree on its charge at mid-gap.", "states": [{"charge": 0, "method": "HSE06", "net_spin_μB": 0, "structure": "One P lies 0.10 Å inwards from a site of S, with 1 H at 1.41 Å and 3 W at 2.38 Å. One H lies 1.31 Å outwards from a site of S, with 1 P at 1.41 Å.", "Bader_charges_e": ["P +0.06", "H -0.46"], "one_electron_levels_in_the_gap_eV": {"HSE06": [], "r²SCAN+rVV10 with spin–orbit coupling": []}, "nearest_atoms": ["P 0.00 0.00 1.46", "H 0.00 0.00 2.87", "W 0.00 -1.87 -0.01", "W -1.62 0.94 -0.01", "W 1.62 0.94 -0.01", "S 0.00 0.00 -1.53", "S -1.58 2.75 1.56", "S 1.59 -2.74 1.56", "S 3.17 0.00 1.56", "S 1.58 2.75 1.56", "S -3.17 0.00 1.56", "S -1.59 -2.74 1.56"]}], "lowest_neutral_shapes_of_the_search": [{"method": "r²SCAN+rVV10, roughly, in the small cell", "above_the_lowest_eV": 0.0, "net_spin_μB": 0, "structure": "One P lies 0.10 Å inwards from a site of S, with 1 H at 1.41 Å and 3 W at 2.38 Å. One H lies 1.31 Å outwards from a site of S, with 1 P at 1.41 Å."}, {"method": "r²SCAN+rVV10, roughly, in the small cell", "above_the_lowest_eV": 1.0, "net_spin_μB": 0, "structure": "One P lies 0.15 Å outwards and 0.23 Å sideways from a site of S, with 1 H at 1.47 Å and 3 W at 2.44 (×2) and 2.64 Å. One H lies 0.32 Å outwards and 1.23 Å sideways from a site of S, with 1 P at 1.47 Å and 1 W at 1.93 Å."}, {"method": "r²SCAN+rVV10, roughly, in the small cell", "above_the_lowest_eV": 1.23, "net_spin_μB": 0, "structure": "One P lies 0.09 Å outwards from a site of S, with 3 W at 2.44 and 2.49 (×2) Å. One H lies 0.07 Å from the sheet's middle plane, in a hollow, with 3 W at 1.85 (×2) and 1.88 Å."}, {"method": "r²SCAN+rVV10, roughly, in the small cell", "above_the_lowest_eV": 1.34, "net_spin_μB": 0, "structure": "One P lies 0.19 Å outwards and 0.12 Å sideways from a site of S, with 1 H at 1.56 Å and 3 W at 2.44 and 2.58 (×2) Å. One H lies 0.61 Å inwards and 1.22 Å sideways from a site of S, with 1 P at 1.56 Å and 2 W at 1.90 Å."}], "run_times": ["r²SCAN+rVV10 single point in our DFT code (48 atoms): 13 s on 4 vCPUs (AMD EPYC).", "r²SCAN+rVV10 rough relaxations of the search, up to eight in turn, in our DFT code, 15 runs (49 atoms): 69 to 1,153 s each on 4 vCPUs (AMD EPYC 9755).", "relaxations with a learned potential, and not DFT (49 atoms): 3 s on one shared H100.", "r²SCAN+rVV10 single point in our DFT code, 3 runs (108 to 109 atoms): 25 to 64 s each on 16 vCPUs (AMD EPYC, AMD EPYC 9755).", "r²SCAN+rVV10 relaxation in our DFT code, 12 runs (109 atoms): 95 to 390 s each on 16 vCPUs (AMD EPYC 9755, Intel Xeon 6975P-C).", "HSE06 single point in our DFT code (108 atoms): 15 s on one H200.", "HSE06 relaxation in our DFT code (109 atoms): 14 s on one H100.", "HSE06 search for a lower electronic state in our DFT code (109 atoms): 46 s on one H100.", "r²SCAN+rVV10 search for a lower electronic state in our DFT code (109 atoms): 314 s on 16 vCPUs (AMD EPYC 9755).", "screened hybrid single point in our DFT code (108 atoms): 26 s on one H100.", "screened hybrid single point with a search for a lower electronic state in our DFT code (109 atoms): 50 s on one H100.", "rev-vdW-DF2 single point in our DFT code (108 atoms): 22 s on 16 vCPUs (AMD EPYC).", "rev-vdW-DF2 relaxation with a search for a lower electronic state in our DFT code (109 atoms): 94 s on 16 vCPUs (AMD EPYC 9755).", "r²SCAN+rVV10 spin–orbit single point in our DFT code (108 atoms): 12 s on one H200.", "r²SCAN+rVV10 spin–orbit single point with a search for a lower electronic state in our DFT code (109 atoms): 20 s on one H100."]}